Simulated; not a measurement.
{"formula": "FrSrAs", "space_group": "P4/nmm", "property": "band gap under pressure", "method": {"name": "r²SCAN+rVV10, from cells of slightly less and more volume with the shape and atoms relaxed, at 0 K", "program": "dft", "known_error": "In our tests of r²SCAN on nine mostly stiff crystals without moments, the gap's dE/d ln V was on average 1.0 eV from the measured one and its dE/dP 7 meV per GPa, though a soft crystal's error per GPa can be many times that."}, "notes": ["The slopes leave out spin–orbit coupling, which can change them.", "The remaining notes are on the crystal's structure and ground state.", "Nearly all the compounds of Fr from which the hull is built are copies of like elements' compounds, so a missing competing phase is likelier than usual.", "The gap in r²SCAN+rVV10 is typically 20 to 30% too narrow, by our tests."], "values": {"gap_slope_with_pressure_meV_per_GPa": 153, "gap_slope_with_log_volume_eV": -3.1, "least_direct_gap_slope_with_log_volume_eV": -2.52, "hydrostatic_bulk_modulus_GPa": 20.2}, "structure": {"origin_choice": 2, "cell": {"a": 5.442, "c": 8.36}, "sites": [["Fr", "2c", 0.25, 0.25, 0.3781], ["Sr", "2a", 0.75, 0.25, 0], ["As", "2c", 0.25, 0.25, 0.8169]], "relaxed_in": "r²SCAN+rVV10", "starting_structure": "a guess, made by putting other elements into another crystal's structure, with its cell estimated from like compounds, by learned potentials and a fit to DFT's volumes"}, "ground_state": {"method": "r²SCAN+rVV10", "program": "dft", "energy_above_hull_meV_per_atom": 0, "band_gap_eV": 1.14, "band_gap_with_spin_orbit_eV": 1.12, "magnetic_order": "none"}, "notes_on_the_results": {"notes": ["With 2% less and more volume (steps of 0.02 in ln V), and the shape and atoms relaxed, the pressure changes by +0.42 and −0.39 GPa, which is a bulk modulus of 20.2 GPa. Each 1% of volume changes a by 0.34% and c by 0.32%.", "The r²SCAN+rVV10 gap changes by +63 meV when squeezed and by −61 meV when stretched, so dE/d ln V is −3.10 eV and dE/dP is 153.4 meV per GPa.", "The least direct gap changes by +51 meV when squeezed and by −49 meV when stretched, so its dE/d ln V is −2.52 eV and its dE/dP is 124.7 meV per GPa."]}, "run_times": {"this_property": ["r²SCAN+rVV10 relaxation in a fixed cell, 5 runs (6 atoms, 150 k-points): from 12 s (1 step) to 25 s (2 steps) on 4 vCPUs (AMD EPYC), summing to 99 s.", "r²SCAN+rVV10 single point with band energies, 3 runs (6 atoms, 36 k-points, bands at 23 k-points): 8 to 9 s each on 4 vCPUs (AMD EPYC), summing to 26 s.", "Together these used 8.3 vCPU-minutes."]}}